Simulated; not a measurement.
{"formula": "Sr2MgPtO6", "space_group": "R-3", "property": "magnetocrystalline anisotropy and orbital moments", "method": {"name": "r²SCAN with spin–orbit coupling, by second variation with a local stand-in for r²SCAN's exchange–correlation kernel in the spins' response", "program": "dft", "known_error": "On 20 ferromagnetic metals in our tests, given their measured structures and orders, it had the measured easy direction for 15 and the anisotropy constant within a factor of two for 10, but another order can reverse its sign."}, "notes": ["These values belong to the calculated collinear order, which may well not be the real one, and another order would have others.", "The finest k-mesh has 2,744 points, with 78 empty bands and a smearing of 0.1 eV.", "The remaining notes are on the crystal's structure and ground state.", "Without a U, r²SCAN can turn an insulating oxide or halide with moments into a metal.", "The magnetic orders were compared without spin–orbit coupling, which is strong on Pt, and can change which is lowest.", "r²SCAN can give a metal moments that are too large, or that the real one lacks, and can choose the wrong order."], "caution": "The crystal's structure or ground state is in some doubt; see the notes after the results.", "values": {"anisotropy_constant_MJ_per_m3": null}, "structure": {"cell": {"a": 5.608, "c": 13.559}, "sites": [["Sr", "6c", 0, 0, 0.25], ["Mg", "3a", 0, 0, 0], ["Pt", "3b", 0, 0, 0.5], ["O", "18f", 0.0088, 0.4626, 0.2485]], "relaxed_in": "r²SCAN", "starting_structure": "a calculated one from the Open Quantum Materials Database"}, "ground_state": {"method": "r²SCAN", "program": "dft", "energy_above_hull_meV_per_atom": 0, "magnetic_order": "ferromagnetic", "kind_of_order_is_decided_in_this_method": false}, "notes_on_the_results": {"notes": ["None of the figures below is given as a value, since it is an oxide or a halide that comes out as a metal, which is often false and then spoils the anisotropy.", "Spin–orbit coupling is added to the collinear state by second variation. In r²SCAN the spin moments within atomic spheres are Pt 0.59, O 0.18 μB. The net spin moment gives μ₀M = 0.19 T.", "The spins come out lying in the plane at right angles to c. Along c they cost 1.39 meV per magnetic atom more, so K = −1.81 MJ/m³, to within about 0.11 from the k-points and their smearing.", "Orbital moments within atomic spheres, in second variation, with the spins along c and then along a, and positive where parallel to the atom's spin: Pt 0.155 and 0.159; O 0.019 and 0.021 μB.", "The remaining notes are on the crystal's structure and ground state.", "The magnetic order is undecided, since the lowest states are too close to rank with confidence.", "By the formula's charges, its Pt has four 5d electrons, and in an octahedron spin–orbit coupling usually leaves such an ion with no moment (J = 0). So the real crystal may well have no moments on Pt, and no order of them. In our tests K₂OsBr₆ and Ba₂YIrO₆ kept their moments even with the coupling, though both are really non-magnetic (Warzanowski et al., doi:10.1103/PhysRevB.108.125120, 2023; and Hammerath et al., arXiv:1707.06027, 2017)."]}, "run_times": {"this_property": ["r²SCAN single point with force-theorem magnetic anisotropy, 2 runs (10 atoms, 7×7×7 k-mesh, spin-polarised): 50 s and 70 s (14×14×14 k-mesh for the non-self-consistent bands) on 16 vCPUs (AMD EPYC).", "pymatgen, Ewald sums of magnetic dipoles: 1 s on 4 vCPUs (Intel Xeon).", "Together these used 32 vCPU-minutes."]}}